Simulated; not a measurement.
{"formula": "Rb2MnSe2", "space_group": "Ibam", "property": "effective masses", "method": {"name": "r²SCAN+rVV10 without spin–orbit coupling or phonons, as the bare bands' conductivity masses, averaged over each edge's carriers at 300 K", "program": "The DFT code and BoltzTraP2 26.3.1", "known_error": "We have no test on magnets or on bands as narrow as its holes', whose masses depend strongly on the functional, and whose real carriers often hop as small polarons."}, "notes": ["A carrier's mass is the harmonic mean over directions.", "The distance to the next band is the least at one k-point, among the states within 0.1 eV of the edge.", "The moments are held in their order, which a real crystal may have lost at 300 K. Another order, even of nearly the same energy, can halve or double a heavy mass.", "Coordinates of k are in the reciprocal axes of the conventional cell.", "The remaining notes are on the crystal's structure and ground state.", "Without a U, the gap in r²SCAN+rVV10 of a compound with moments on an open d shell can be several times too narrow.", "r²SCAN+rVV10 can choose the wrong magnetic order, or give one to a crystal that really has none."], "structure": {"cell": {"a": 7.274, "b": 13.673, "c": 6.466}, "sites": [["Rb", "8j", 0.1624, 0.3532, 0], ["Mn", "4a", 0, 0, 0.25], ["Se", "8j", 0.1888, 0.1023, 0]], "relaxed_in": "r²SCAN+rVV10", "starting_structure": "a measured one from the Crystallography Open Database"}, "values": {"electron_mass_mₑ": 0.36, "electron_masses_by_direction_mₑ": {"along a": 0.34, "along c": 0.36, "along b": 0.37}, "electron_density_of_states_mass_mₑ": 0.35, "effective_density_of_conduction_states_at_300_K_per_cm3": 5.1e+18, "conduction_bottom_at": "Γ", "distance_to_the_next_conduction_band_of_its_spin_eV": 0.53, "hole_mass_mₑ": 7.2, "hole_masses_by_direction_mₑ": {"along c": 3.0, "along a": 20, "along b": 33}, "hole_density_of_states_mass_mₑ": 9.9, "effective_density_of_valence_states_at_300_K_per_cm3": 7.8e+20, "valence_top_at": "near k = (0, 0, 0.4)", "distance_to_the_next_valence_band_of_its_spin_eV": 0.02}, "ground_state": {"method": "r²SCAN+rVV10", "program": "dft", "energy_above_hull_meV_per_atom": 0, "magnetic_order": "antiferromagnetic"}, "run_times": {"this_property": ["r²SCAN+rVV10 single point with band energies, 7 runs (10 atoms, 135 k-points, spin-polarised): from 12 s (bands at 1 k-point) to 84 s (bands at 320 k-points) on 16 vCPUs (AMD EPYC), summing to 4.4 min.", "BoltzTraP2, band interpolation and Boltzmann transport (10 atoms, 8 bands, 349 irreducible k-points): 11 s on 4 vCPUs (Intel Xeon).", "Together these used 72 vCPU-minutes."]}}